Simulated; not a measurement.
{"formula": "Tl3Pb2UTe6", "space_group": "C2/m", "property": "orbital make-up of the electronic states", "method": {"name": "r²SCAN+rVV10, with Löwdin's projections of the states", "program": "our DFT code", "known_error": "In our tests on 61 crystals, our DFT code and VASP agreed within 0.05 eV on a centre and 1 point on a share nine times in ten, but another choice of orbitals often changes a share by 10 to 60% of itself, and typically moves a centre by 0.1 eV, or by 0.3 for an early metal's d and 0.7 for a metal's p."}, "notes": ["Our DFT code projects the states on free atoms' orbitals, made orthogonal by Löwdin's method, and our own script averages over energy, so counts and shares are approximate.", "A shell's centre is the mean energy of the middle 80% of its filled states, over all its element's atoms, and its marks are the means around their 10% and 90% points. Its count includes its share of the bonds, so a formally empty shell has one too.", "In reality the 5f states of U are much changed by spin–orbit coupling and by correlation, which are left out, so their figures are only a rough guide.", "The shares of the highest filled and the lowest empty state are means over any states that are degenerate with them. Those within 0.3 eV can differ, since a flatter band nearby can outweigh that state.", "The rest of the states lies in shells that aren't named, such as most elements' outer s, or in no orbital, as between the atoms. Most metals' empty p shells aren't projected on, so their neighbours' counts and shares take in part of that weight.", "The d shell of U is wide enough to take in part of the neighbours' states, so its weight in the filled states can be too high.", "These states are calculated without spin–orbit coupling, which would split Pb 6p, Te 5p and Tl 6p.", "The remaining notes are on the crystal's structure and ground state.", "A partly filled 5f shell has several states in r²SCAN, and a calculation can end in one that is up to 0.1 eV per atom above the lowest, with another gap and another ranking of the magnetic orders.", "The ground state's moments on uranium are the spins alone, without the orbital moments that spin–orbit coupling brings. The real moments on uranium, and their order, may be quite different, or they may vanish.", "With moments on an open 5f shell, the gap in r²SCAN+rVV10 was typically one to two thirds of HSE06's in our tests, both without spin–orbit coupling, which may narrow them.", "r²SCAN+rVV10 can choose the wrong magnetic order, or give one to a crystal that really has none."], "caution": "The crystal's structure or ground state is in some doubt; see the notes after the results.", "structure": {"cell": {"a": 7.933, "b": 13.613, "c": 8.252, "beta": 108.35}, "sites": [["Tl", "2a", 0, 0, 0], ["Tl", "4g", 0, 0.3269, 0], ["Pb", "4h", 0, 0.1652, 0.5], ["U", "2d", 0, 0.5, 0.5], ["Te", "4i", 0.2678, 0, 0.7299], ["Te", "8j", 0.2283, 0.3441, 0.7198]], "relaxed_in": "r²SCAN+rVV10", "starting_structure": "a calculated one from the Alexandria database"}, "values": {"filled_shells": {"Tl 6s": {"electrons_per_atom": 1.9, "centre_eV": -4.59, "lower_mark_eV": -5.8, "upper_mark_eV": -0.7}, "Tl 6p": {"electrons_per_atom": 1.1, "centre_eV": null, "lower_mark_eV": null, "upper_mark_eV": -0.9}, "Pb 6s": {"electrons_per_atom": 1.9, "centre_eV": -7.26, "lower_mark_eV": -9.9, "upper_mark_eV": -1.6}, "Pb 6p": {"electrons_per_atom": 1.8, "centre_eV": null, "lower_mark_eV": null, "upper_mark_eV": -1.2}, "U 6d": {"electrons_per_atom": 2.7, "centre_eV": null, "lower_mark_eV": null, "upper_mark_eV": -0.6}, "U 5f": {"electrons_per_atom": 2.9, "centre_eV": -0.73, "lower_mark_eV": -1.6, "upper_mark_eV": -0.3}, "Te 5s": {"electrons_per_atom": 1.7, "centre_eV": -10.43, "lower_mark_eV": -11.3, "upper_mark_eV": -7.9}, "Te 5p": {"electrons_per_atom": 4.3, "centre_eV": -1.76, "lower_mark_eV": -4.1, "upper_mark_eV": -0.5}}, "shares_within_0.3_eV_of_the_valence_band_top_percent": {"Te 5p": 56, "U 5f": 18, "Tl 6s": 12, "Pb 6s": 5, "U 6d": 5, "Tl 6p": 2, "Pb 6p": 1, "Te 5s": 1, "the rest": 1}, "shares_within_0.3_eV_of_the_conduction_band_bottom_percent": {"U 5f": 59, "Te 5p": 29, "Tl 6p": 4, "Tl 6s": 2, "Pb 6p": 2, "Te 5s": 1, "U 6d": 1, "the rest": 2}, "shares_of_the_highest_filled_state_percent": {"Te 5p": 51, "Tl 6s": 18, "U 5f": 12, "U 6d": 9, "Pb 6s": 2, "Te 5s": 2, "Tl 6p": 2, "Pb 6p": 1, "the rest": 2}, "shares_of_the_lowest_empty_state_percent": {"U 5f": 61, "Te 5p": 25, "Tl 6p": 6, "Pb 6p": 2, "Tl 6s": 1, "Te 5s": 1, "U 6d": 1, "the rest": 2}}, "ground_state": {"method": "r²SCAN+rVV10", "program": "our DFT code", "energy_above_hull_meV_per_atom": 0, "magnetic_order": "antiferromagnetic"}, "notes_on_the_results": {"notes": ["Part of Tl 6p lies far down, among the s bands, which pull its lower mark down to −10.6 eV, and can pull its centre too, which comes out at −3.52 eV, so neither is given as a value.", "Part of Pb 6p lies far down, among the s bands, which pull its lower mark down to −9.7 eV, and can pull its centre too, which comes out at −3.07 eV, so neither is given as a value.", "Part of U 6d lies far down, among the s bands, which pull its lower mark down to −10.4 eV, and can pull its centre too, which comes out at −3.02 eV, so neither is given as a value.", "Energies are from the valence-band top, and states are counted down to −12 eV, or −17 for Tl 6s, Tl 6p, Pb 6s, Pb 6p, U 6d, Te 5s and Te 5p. A shell may have gaps between its marks, so its centre is a mean and needn't be a level. Weight in a distant band can pull a mark far out, and the centre too.", "The remaining notes are on the crystal's structure and ground state.", "The ground state's band edges weren't searched for again with spin–orbit coupling, so its gap with that may be too wide."]}, "run_times": {"this_property": ["Our DFT code, r²SCAN+rVV10 single point with density of states (24 atoms, 75 k-points, 256-point k-mesh for the density of states, spin-polarised): 10 min on 16 vCPUs (Intel Xeon)."]}}